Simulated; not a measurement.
{"formula": "Sc4C3", "space_group": "I-43d", "property": "point defect", "of": {"defect": "Al on Sc's site"}, "method": {"name": "HSE06 supercell at one k-point, with the atoms held where r²SCAN left them after a search in PBEsol, and corrected for its size", "program": "VASP 6.6.1, with our DFT code for the band gap and the permittivities, and pydefect 0.10.1 for the correction", "known_error": "This sort of defect wasn't checked systematically, but donors' levels deeper than 0.1 eV were 0.3 eV from measured ones on average, and anion vacancies' 0.5 eV."}, "notes": ["An electron that might trap itself beside it wasn't sought. This Al has its usual valence at a charge of 0, so at −2 the last electrons may be trapped on the host's atoms beside it. Only the nearest neighbours are listed, so longer bonds may be left out.", "The remaining notes are on the crystal's structure and ground state.", "In an intermetallic compound, boride, carbide or silicide of a transition metal, the gap in r²SCAN can be too wide as well as too narrow."], "caution": "Some of these results are doubtful; see the notes after them.", "structure": {"cell": {"a": 7.203}, "sites": [["Sc", "16c", 0.0491, 0.0491, 0.0491], ["C", "12a", 0.375, 0, 0.25]], "relaxed_in": "r²SCAN", "starting_structure": "a calculated one from the Materials Project"}, "values": {"host_band_gap_eV": 1.01}, "ground_state": {"method": "r²SCAN", "program": "our DFT code", "energy_above_hull_meV_per_atom": 0, "magnetic_order": "none"}, "notes_on_the_results": {"notes": ["Charges from +2 to −2 were calculated, in a supercell of 56 atoms whose images lie 10.2 Å apart. There, at one mean-value k-point, away from Γ, VASP relaxed 15 defect structures with PBEsol, and then, with r²SCAN, the best at each charge that the defect held. A relaxation stops, often at its first step in the second functional, once it is predicted to gain under 4 meV more in the first or 8 meV in the second, and that gain is counted. One that runs out of steps may have up to 50 meV left. The size correction (after Kumagai and Oba) uses a static permittivity of 52.", "VASP then ran HSE06 on two of the defect's structures and on the perfect cell, with the atoms held. Those are the states that were stable in r²SCAN or might become so, and the hybrid hasn't tested any other charge. The valence-band top is the perfect cell's highest level, moved by r²SCAN's step from its k-point to the true top, and the gap of 1.0 eV is HSE06's by our DFT code.", "A charge of −2 isn't counted, since its last carriers are probably the band's own, which only so small a cell holds near the defect.", "As the Fermi level rises through the gap, the defect's charge seems to go from 0 to −2. (0/−2) isn't settled: at a charge of −1, its hole might trap itself in so polar a crystal, and no distortion that would trap it was calculated. Whatever that state's energy, the charges 0 and −2 cross 1.00 eV above the valence-band top and 0.01 eV below the conduction-band bottom. The charge of 0 may not be stable at all, since the state at a charge of −1 may lie lower. No positive state was found to be stable in the gap.", "Counting from the valence-band top, the study from r²SCAN's energies, in the same gap, has no level in the gap.", "At a charge of 0, it has 3 C at 2.04 Å, where Sc had 3 C at 2.25 Å, and lies 0.3 Å off the site. At a charge of −2, it has 3 C at 2.06 to 2.09 Å, where Sc had 3 C at 2.25 Å, and lies 0.3 Å off the site.", "At a charge of −2 a carrier has a wide orbital, which in so small a cell gains up to 0.18 eV too much by exchange with itself, so it may be bound that much less."]}, "run_times": {"this_property": ["Our DFT code, r²SCAN single point (14 atoms, 4×4×4 k-mesh): 8 s on 4 vCPUs (AMD EPYC).", "Our DFT code, HSE06 single point with band energies (14 atoms, 5×5×5 k-mesh, bands at 2 k-points): 63 s on 16 vCPUs (AMD EPYC).", "Our DFT code, r²SCAN single point with band energies (14 atoms, 5×5×5 k-mesh, bands at 4 k-points): 8 s on 4 vCPUs (AMD EPYC).", "Our DFT code, r²SCAN DFPT Γ-point phonons, permittivity and Born charges with their ground state (14 atoms, 6×6×6 k-mesh, 10×10×10 k-mesh for the density and further k-points of its own for the field's response): 57 s on 16 vCPUs (AMD EPYC).", "pydefect, finite-size charge corrections, 17 runs: 2 to 3 s each on 4 vCPUs, summing to 40 s.", "Its runs, timed or not, include those on the perfect crystal, and the semilocal search for the defect's structures."]}}